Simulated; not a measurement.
{"formula": "La2B4O9", "space_group": "P-1", "property": "Seebeck coefficient against doping and temperature", "of": {"carriers": "electrons"}, "method": {"name": "Boltzmann equation at a constant relaxation time, on r²SCAN's bands with spin–orbit coupling", "program": "The DFT code and BoltzTraP2 26.3.1", "known_error": "In our only tests with gaps over 1 eV in r²SCAN, on three oxides and TiCoSb, whose gaps reach 2.2 eV, it fell short of all 14 measured coefficients, typically by a third."}, "notes": ["BoltzTraP2 interpolated the bands from 76 k-points that symmetry leaves distinct, and misses further points near the edges by about 2 meV.", "Each mass is that of one parabolic band with as many electrons and the same conductivity or Seebeck coefficient.", "The values without an axis are for grains of all orientations side by side. In so low a symmetry the axes are the conductivity's principal ones, which are found anew at each doping and temperature.", "While one sign of carrier conducts, the coefficient depends on how the relaxation time changes with energy, and not on its length. The second set of values has scattering in proportion to the density of states, which in doped crystals missed measurements by more, nearly always falling short, and sometimes had the wrong sign.", "Doping only moves the Fermi level in the static crystal's bands, which is crude at 10²¹ per cm³. Phonon drag and polarons are left out, and whether the crystal can be so doped or so heated isn't calculated.", "The remaining notes are on the crystal's structure and ground state.", "The gap in r²SCAN is typically 20 to 30% too narrow, by our tests."], "caution": "Some of these results are doubtful; see the notes after them.", "values": {"net_doping_per_cm3": [1e+18, 1e+19, 1e+20, 1e+21], "seebeck_coefficient_microvolt_per_K": {"300 K": [-785, -587, -388, -185], "600 K": [-821, -623, -424, -223], "900 K": [-852, -654, -455, -255]}, "seebeck_coefficient_with_scattering_by_density_of_states_microvolt_per_K": {"300 K": [-777, -579, -380, -178], "600 K": [-813, -614, -416, -214], "900 K": [-842, -643, -445, -244]}, "seebeck_coefficient_by_axis_microvolt_per_K": {"best conducting": {"300 K": [-782, -584, -385, -180], "600 K": [-818, -619, -420, -219], "900 K": [-848, -650, -451, -251]}, "second": {"300 K": [-804, -606, -408, -209], "600 K": [-837, -638, -440, -239], "900 K": [-864, -665, -467, -267]}, "third": {"300 K": [-770, -572, -372, -166], "600 K": [-809, -611, -412, -211], "900 K": [-850, -652, -453, -254]}}, "conductivity_over_relaxation_time_1e18_per_ohm_m_s": {"300 K": [0.00089, 0.0089, 0.088, 0.8], "600 K": [0.00043, 0.0043, 0.043, 0.4], "900 K": [0.00025, 0.0025, 0.025, 0.23]}, "conductivity_over_relaxation_time_by_axis_1e18_per_ohm_m_s": {"best conducting": {"300 K": [0.0019, 0.019, 0.19, 1.7], "600 K": [0.0009, 0.009, 0.089, 0.82], "900 K": [0.00051, 0.0051, 0.051, 0.47]}, "second": {"300 K": [0.0005, 0.005, 0.05, 0.47], "600 K": [0.00029, 0.0029, 0.028, 0.27], "900 K": [0.00018, 0.0018, 0.018, 0.17]}, "third": {"300 K": [0.00028, 0.0027, 0.027, 0.23], "600 K": [0.00012, 0.0012, 0.012, 0.11], "900 K": [6.6e-05, 0.00066, 0.0066, 0.061]}}, "fermi_level_above_the_conduction_band_bottom_eV": {"300 K": [-0.2, -0.14, -0.08, -0.02], "600 K": [-0.44, -0.32, -0.2, -0.08], "900 K": [-0.7, -0.52, -0.35, -0.16]}, "conductivity_mass_in_electron_masses": {"300 K": [32, 32, 32, 35], "600 K": [65, 65, 65, 71], "900 K": [110, 110, 110, 120]}, "seebeck_mass_in_electron_masses": {"300 K": [9.6, 9.6, 9.5, 8.4], "600 K": [6.3, 6.3, 6.3, 5.8], "900 K": [5.4, 5.4, 5.3, 5.1]}, "highest_power_factor_over_relaxation_time_1e10_W_per_m_K2_s": {"300 K": 2.8, "600 K": 2.0, "900 K": 1.5}, "doping_at_that_power_factor_per_cm3": {"300 K": 9e+20, "600 K": 1e+21, "900 K": 1e+21}, "seebeck_coefficient_at_that_power_factor_microvolt_per_K": {"300 K": -199, "600 K": -223, "900 K": -255}, "gap_of_these_bands_eV": 5.28}, "structure": {"cell": {"a": 6.348, "b": 6.722, "c": 7.707, "alpha": 101.7, "beta": 96.57, "gamma": 102.61}, "sites": [["La", "2i", 0.0414, 0.0936, 0.2811], ["La", "2i", 0.3853, 0.679, 0.3565], ["B", "2i", 0.1291, 0.3574, 0.6579], ["B", "2i", 0.1632, 0.6689, 0.9239], ["B", "2i", 0.2233, 0.3352, 0.9804], ["B", "2i", 0.4928, 0.1568, 0.1824], ["O", "2i", 0.008, 0.7734, 0.0132], ["O", "2i", 0.0485, 0.5327, 0.7508], ["O", "2i", 0.0676, 0.8102, 0.4337], ["O", "2i", 0.257, 0.2675, 0.7957], ["O", "2i", 0.2688, 0.5605, 0.0341], ["O", "2i", 0.2764, 0.4061, 0.5319], ["O", "2i", 0.3181, 0.8494, 0.8849], ["O", "2i", 0.353, 0.2763, 0.1308], ["O", "2i", 0.4389, 0.0586, 0.3161]], "relaxed_in": "r²SCAN", "starting_structure": "a calculated one from the Materials Project"}, "ground_state": {"method": "r²SCAN", "program": "dft", "energy_above_hull_meV_per_atom": 5, "magnetic_order": "none"}, "notes_on_the_results": {"notes": ["The electrons are so heavy that they may hop rather than move in bands, which the calculation assumes.", "The bands have a gap of 5.28 eV, against a gap of 5.29 eV without spin–orbit coupling. r²SCAN puts empty f bands too low and filled ones too high, so these results would be unreliable if the narrow f bands of La lay near a band edge, which this calculation doesn't tell.", "Within 0.3 eV of their bottom, the conduction bands have minima at the zone-boundary point k = (0, 0.5, −0.5) (one valley), at the zone-boundary point k = (0, 0.5, 0) (one valley, 0.05 eV higher), at the zone-boundary point k = (0.5, −0.5, 0) (one valley, 0.14 eV higher), at the zone-boundary point k = (0.5, 0, −0.5) (one valley, 0.17 eV higher) and further off at other points. Here k is in the reciprocal axes of the conventional cell. Valleys with a barrier of under 15 meV between them count as one.", "The highest power factor is sought among the dopings of 10¹⁷ to 10²¹ per cm³ that give the coefficient the carriers' own sign, and leave the Fermi level within 0.5 eV of the gap. At 600 and 900 K it is still rising at one of those limits."]}, "run_times": {"this_property": ["r²SCAN+SOC single point with band energies, 2 runs (30 atoms, 36 k-points): 32 s (bands at 54 k-points) and 39 s (bands at 62 k-points) on 16 vCPUs (AMD EPYC).", "BoltzTraP2, band interpolation and Boltzmann transport (30 atoms, 42 bands, 76 irreducible k-points): 7 s on 4 vCPUs (Intel Xeon).", "BoltzTraP2, band interpolation and search for valleys (30 atoms, 42 bands, 76 irreducible k-points): 2 s on 4 vCPUs (Intel Xeon).", "Together these used 20 vCPU-minutes."]}}